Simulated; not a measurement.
{"formula": "C10H10BrClN2OS", "space_group": "P-1", "property": "band gap under pressure", "method": {"name": "r²SCAN+rVV10, from cells of slightly less and more volume with the shape and atoms relaxed, at 0 K", "program": "dft", "known_error": "In our tests of r²SCAN on nine mostly stiff crystals without moments, the gap's dE/d ln V was on average 1.0 eV from the measured one and its dE/dP 7 meV per GPa, though a soft crystal's error per GPa can be many times that."}, "notes": ["Its molecules, chains or layers are only weakly bound to one another, so the modulus, and any slope per GPa, is rough.", "The remaining notes are on the crystal's structure and ground state.", "In a crystal of molecules, the gap in r²SCAN+rVV10 was typically 35 to 45% narrower than by G₀W₀ in our tests."], "structure": {"cell": {"a": 5.307, "b": 8.123, "c": 13.541, "alpha": 92.9, "beta": 95.34, "gamma": 92.01}, "sites": [["C", "2i", -0.0093, 0.3696, 0.3394], ["C", "2i", 0.1303, 0.7403, 0.5906], ["C", "2i", 0.1779, 0.9138, 0.6356], ["C", "2i", 0.263, 0.6331, 0.0658], ["C", "2i", 0.2767, 0.1922, 0.9158], ["C", "2i", 0.3572, 0.567, 0.3314], ["C", "2i", 0.352, 0.6963, 0.9821], ["C", "2i", 0.3663, 0.2572, 0.832], ["C", "2i", 0.4021, 0.6539, 0.1588], ["C", "2i", 0.4157, 0.2176, 0.0075], ["H", "2i", 0.0227, 0.7404, 0.5179], ["H", "2i", 0.082, 0.5657, 0.0602], ["H", "2i", 0.0977, 0.1225, 0.909], ["H", "2i", 0.1289, 0.5047, 0.2117], ["H", "2i", 0.2701, 0.4409, 0.4509], ["H", "2i", 0.2731, 0.9151, 0.7104], ["H", "2i", 0.3151, 0.6905, 0.5787], ["H", "2i", 0.2859, 0.9891, 0.5891], ["H", "2i", 0.245, 0.6783, 0.9101], ["H", "2i", 0.2559, 0.239, 0.761], ["O", "2i", 0.1, 0.6228, 0.7468], ["N", "2i", 0.2047, 0.4588, 0.3788], ["N", "2i", 0.2906, 0.5756, 0.2346], ["S", "2i", 0.403, 0.3291, 0.6005], ["Br", "2i", 0.2862, 0.1372, 0.1229], ["Cl", "2i", 0.1186, 0.9854, 0.3544]], "relaxed_in": "r²SCAN+rVV10", "starting_structure": "a measured one from the Crystallography Open Database"}, "values": {"gap_slope_with_pressure_meV_per_GPa": -117, "gap_slope_with_log_volume_eV": 1.48, "least_direct_gap_slope_with_log_volume_eV": 1.38, "hydrostatic_bulk_modulus_GPa": 12.6}, "ground_state": {"method": "r²SCAN+rVV10", "program": "dft", "energy_above_hull_meV_per_atom": 272, "band_gap_eV": 2.61, "magnetic_order": "none"}, "notes_on_the_results": {"notes": ["With 2% less and more volume (steps of 0.02 in ln V), and the shape and atoms relaxed, the pressure changes by +0.27 and −0.23 GPa, which is a bulk modulus of 12.6 GPa. Each 1% of volume changes a by 0.54%, b by 0.26% and c by 0.21%, and the angles too.", "The r²SCAN+rVV10 gap changes by −30 meV when squeezed and by +29 meV when stretched, so dE/d ln V is 1.48 eV and dE/dP is −117.2 meV per GPa.", "The least direct gap changes by −28 meV when squeezed and by +27 meV when stretched, so its dE/d ln V is 1.38 eV and its dE/dP is −109.5 meV per GPa.", "The remaining notes are on the crystal's structure and ground state.", "Its volume ends 6% smaller than in the measured structure from which it began. The calculation leaves out thermal and zero-point expansion."]}, "run_times": {"this_property": ["r²SCAN+rVV10 relaxation in a fixed cell, 9 runs (52 atoms, 80 k-points): from 36 s (1 step) to 3.4 min (8 steps) on 16 vCPUs (Intel Xeon), summing to 15 min.", "r²SCAN+rVV10 single point with band energies, 3 runs (52 atoms, bands at 44 k-points): from 15 s (18 k-points) to 27 s (20 k-points) on 16 vCPUs (Intel Xeon), summing to 64 s.", "Together these used 4.4 vCPU-hours."]}}